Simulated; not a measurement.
{"formula": "La10Si3Sb3", "space_group": "P-62m", "property": "relaxed structure and formation energy", "method": {"name": "r²SCAN", "program": "dft", "known_error": "On alloys and other crystals with few anions or none in our tests, it missed measured formation enthalpies by 0.05 eV per atom and volumes by 1.5% on average. Its competing phases and elements may have used any of our builds. Put on one zero, their energies agreed within 0.13 meV per atom in nine of ten, but about one magnetic run in fifty ended in another state."}, "notes": ["A learned potential took the relaxation's first steps, and DFT finished it. No distortion of lower symmetry was looked for, except any that an order of spins or orbitals brings, so the crystal may be unstable against one.", "The values with spin–orbit coupling rest on a further run, with no atom moved and the spins started along c. All the others leave it out.", "The hull is built from a list of measured and predicted phases of these elements, in the same method. Most of those were relaxed by a learned potential and then loosely by DFT, which in a few left the potential's cell as it was.", "The states at the Fermi level are averaged over about 0.1 eV.", "A label such as La1 counts that element's sites, in the structure's order.", "The formation energy is relative to double hcp La, diamond Si and rhombohedral Sb.", "Our list of phases has no other structure of this formula, so none was compared.", "r²SCAN can give a metal moments that are too large, or that the real one lacks, and can choose the wrong order."], "structure": {"cell": {"a": 9.381, "c": 6.678}, "sites": [["La", "3f", 0.2634, 0, 0], ["La", "3g", 0.7365, 0, 0.5], ["La", "4h", "1/3", "2/3", 0.2388], ["Si", "3f", 0.6222, 0, 0], ["Sb", "3g", 0.3837, 0, 0.5]], "relaxed_in": "r²SCAN", "before_relaxation": {"source": "a guess, made by putting other elements into another crystal's structure, and relaxing or resizing it with learned potentials", "space_group": "P-62m", "cell": {"a": 9.297, "c": 6.701}, "sites": [["La", "3f", 0.2544, 0, 0], ["La", "3g", 0.7445, 0, 0.5], ["La", "4h", "1/3", "2/3", 0.2289], ["Si", "3f", 0.6204, 0, 0], ["Sb", "3g", 0.3893, 0, 0.5]]}}, "values": {"formation_energy_eV_per_atom": -0.896, "energy_above_hull_meV_per_atom": 62, "cohesive_energy_eV_per_atom": 4.71, "band_gap_eV": 0.0, "states_at_fermi_level_per_eV_per_atom": 0.72, "unenhanced_sommerfeld_coefficient_mJ_per_K2_per_mol_of_atoms": 1.7, "density_g_per_cm3": 6.0, "volume_Å3_per_atom": 31.81, "magnetic_order": "ferromagnetic", "kind_of_order_is_decided_in_this_method": true, "net_moment_μB_per_formula_unit": 6.33, "formation_energy_with_spin_orbit_eV_per_atom": -0.898, "band_gap_with_spin_orbit_eV": 0.0, "states_at_fermi_level_with_spin_orbit_per_eV_per_atom": 0.7, "dimensions_of_bonding": 3, "is_polar": false, "nearest_neighbours_Å": {"La–Si": 3.15, "La–La": 3.19, "La–Sb": 3.19}, "neighbours": {"La1": "3 Si (2 at 3.15 and 1 at 3.37 Å), 2 Sb at 3.52 Å and 4 La at 3.85 Å", "La2": "3 Sb (2 at 3.19 and 1 at 3.31 Å), 2 Si at 3.51 Å and 4 La at 3.91 Å", "La3": "8 La at 3.19 to 3.91 Å, 3 Si at 3.35 Å and 3 Sb at 3.40 Å", "Si": "9 La at 3.15 to 3.51 Å", "Sb": "9 La at 3.19 to 3.52 Å"}, "lowest_mixture_of_other_formulas": [{"formula": "La5SiSb2", "space_group": "Pnma", "share_of_atoms": 0.75, "formation_energy_eV_per_atom": -1.052, "structure_is_by_analogy": true}, {"formula": "La5Si3", "space_group": "I4/mcm", "share_of_atoms": 0.25, "formation_energy_eV_per_atom": -0.676, "structure_is_from": "the Materials Project"}], "energy_above_that_mixture_meV_per_atom": 62}, "notes_on_the_results": {"notes": ["The relaxed crystal is itself among the listed phases, one built by analogy with a form of Tb₁₀Si₃Sb₃."]}, "run_times": {"relaxation_and_ground_state": ["The learned potential PET-MAD, first guess at the structure, which DFT may not use (16 atoms): 12 s on 4 vCPUs (Intel Xeon).", "r²SCAN single point, 2 runs (16 atoms): 35 s (150 k-points, light settings) and 88 s (36 k-points, spin-polarised) on 4 vCPUs (AMD EPYC).", "r²SCAN single point, 8 runs (spin-polarised): from 24 s (16 atoms, 150 k-points, light settings) to 2.1 min (32 atoms, 75 k-points, light settings) on 16 vCPUs (AMD EPYC), summing to 7.5 min.", "r²SCAN relaxation, 2 runs (spin-polarised): 85 s (16 atoms, 96 k-points, 7 steps) and 2.0 min (32 atoms, 48 k-points, 8 steps) on 16 vCPUs (AMD EPYC).", "r²SCAN single point (16 atoms, 150 k-points, spin-polarised, light settings): 5.6 min on 16 vCPUs (AMD EPYC).", "r²SCAN single point with band energies (16 atoms, 216 k-points, bands at 68 k-points, spin-polarised): 78 s on 16 vCPUs (AMD EPYC).", "r²SCAN single point with density of states (16 atoms, 45 k-points, 360-point k-mesh for the density of states, spin-polarised): 48 s on 16 vCPUs (AMD EPYC).", "r²SCAN+SOC single point with density of states (16 atoms, 45 k-points, 360-point k-mesh for the density of states): 2.4 min on 16 vCPUs (AMD EPYC).", "Together these used 5.8 vCPU-hours."]}}